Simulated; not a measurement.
{"formula": "CuMnTe4", "space_group": "P2/m", "property": "band gap", "method": {"name": "HSE06, without phonons or spin–orbit coupling", "program": "dft", "known_error": "In our tests HSE06 left no gap in two magnets that are measured to have one of about 1 eV or more."}, "notes": ["The calculation keeps the crystal's symmetry, so it could miss a gap that needs orbitals or charges to order, or atoms to pair.", "The remaining notes are on the crystal's structure and ground state.", "r²SCAN+rVV10 can give a metal moments that are too large, or that the real one lacks, and can choose the wrong order."], "caution": "The crystal's structure or ground state is in some doubt; see the notes after the results.", "structure": {"cell": {"a": 5.572, "b": 3.956, "c": 7.104, "beta": 91.07}, "sites": [["Cu", "1a", 0, 0, 0], ["Mn", "1f", 0, 0.5, 0.5], ["Te", "2m", 0.3053, 0, 0.3672], ["Te", "2n", 0.2185, 0.5, 0.8475]], "relaxed_in": "r²SCAN+rVV10", "starting_structure": "a calculated one from the Alexandria database"}, "values": {"band_gap_eV": 0.0}, "ground_state": {"method": "r²SCAN+rVV10", "program": "dft", "energy_above_hull_meV_per_atom": 38, "band_gap_eV": 0.0, "band_gap_with_spin_orbit_eV": 0.0, "magnetic_order": "ferromagnetic", "kind_of_order_is_decided_in_this_method": false}, "notes_on_the_results": {"notes": ["Neither spin has a gap at the Fermi level in HSE06.", "The remaining notes are on the crystal's structure and ground state.", "Another structure of this formula, one built by analogy with a form of CuMnSe₄, in space group P2_1/c, lies 17 meV per atom below the crystal.", "The magnetic order is undecided, since the lowest states are too close to rank with confidence."]}, "run_times": {"this_property": ["HSE06 single point with band energies, 2 runs (6 atoms, 96 k-points, bands at 10 k-points, spin-polarised): 46 to 54 s each on 16 vCPUs (AMD EPYC).", "PBEsol+U single point, 2 runs (6 atoms, 18 k-points, spin-polarised): 4 to 6 s each on 4 vCPUs (AMD EPYC).", "PBEsol+U search for the lowest filling of the orbitals (6 atoms, 18 k-points, spin-polarised, light settings): 6 s on 4 vCPUs (AMD EPYC).", "Together these used 28 vCPU-minutes."]}}